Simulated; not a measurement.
{"formula": "Ti4TaC4", "space_group": "I4/m", "property": "surface energy and work function", "of": {"face": "(1 1 0)", "termination": "half a plane of Ta, with TiC at 0.99 Å beneath it as cut"}, "method": {"name": "r²SCAN on a slab", "program": "dft", "known_error": "In our r²SCAN tests, work functions were 0.2 eV too low on average and up to 0.7 (37 faces of 16 crystals), and five elements' mean surface energies within 21% of measurement; compounds' are untested."}, "notes": ["The surface stress is rough: in our test on one face of a metal, it went from 0.8 to 1.9 N/m with the mesh and the thickness.", "The cut leaves half of one plane on each side, and a face that ends in a whole plane can have very different values.", "The cut breaks 28.5 Ti–Ta (2.98 to 3.16 Å), 19.0 Ti–Ti (3.02 to 3.26 Å), 9.5 Ta–C (2.17 Å) and 9.5 Ti–C (2.16 Å) bonds per nm², for the two new faces together.", "The slab is bare and stoichiometric. A learned potential (PET-OMat) chose its cut and starting positions, from which r²SCAN relaxed it. A reconstruction may have been missed, and no other thickness was tried.", "The values leave out spin–orbit coupling."], "structure": {"cell": {"a": 6.916, "c": 4.305}, "sites": [["Ti", "8h", 0.1852, 0.3892, 0], ["Ta", "2a", 0, 0, 0], ["C", "8h", 0.0985, 0.7017, 0]], "relaxed_in": "r²SCAN", "starting_structure": "a calculated one from the Alexandria database", "slab": {"atoms": 54, "thickness_A": 14.7, "surface_cell": {"a": 4.3, "b": 9.78, "gamma": 90.0}}}, "values": {"surface_energy_J_per_m2": 3.07, "work_function_eV": 3.2, "tensile_surface_stress_averaged_over_directions_N_per_m": 1.1, "outer_atoms_move_out_from_slab_middle_A": {"Ta": -0.19}}, "ground_state": {"method": "r²SCAN", "program": "dft", "energy_above_hull_meV_per_atom": 55, "magnetic_order": "none"}, "notes_on_the_results": {"notes": ["Another cut of this face gives 3.02 J/m², as the mean of its two sides."]}, "run_times": {"this_property": ["The learned potential PET-OMat, first guess at the structure, which DFT may not use (9 atoms): 14 s on 4 vCPUs (Intel Xeon).", "The learned potential PET-OMat, screening and relaxations of candidate slabs, 3 runs (at most 112 atoms): from 35 s (1 face) to 2.2 min (14 faces) on 16 vCPUs, summing to 3.8 min.", "r²SCAN relaxation in a fixed cell (45 atoms, 36 k-points, cell with vacuum, 6 steps): 54 s on 4 vCPUs (AMD EPYC).", "r²SCAN relaxation in a fixed cell, 3 runs (cell with vacuum): from 35 s (27 atoms, 49 k-points, 6 steps) to 66 s (54 atoms, 36 k-points, 7 steps) on 16 vCPUs, summing to 2.5 min.", "r²SCAN single point, 3 runs: from 31 s (45 atoms, 64 k-points, cell with vacuum) to 59 s (54 atoms, 78 k-points, cell with vacuum) on 16 vCPUs (AMD EPYC), summing to 2.3 min.", "r²SCAN single point, 5 runs: from 2.0 min (9 atoms, 2,178 k-points) to 4.6 min (9 atoms, 1,984 k-points) on 4 vCPUs (Intel Xeon), summing to 16 min.", "Together these used 3.5 vCPU-hours.", "These runs were for 4 cuts of its faces together."]}}